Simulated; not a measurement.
{"formula": "SrSn(PO4)2", "space_group": "C2/c", "property": "shifts of the vibrations at Γ with pressure", "method": {"name": "harmonic modes at Γ, from force constants by perturbation theory in r²SCAN, in cells with 2% less and more volume, with the shape and atoms relaxed", "program": "The DFT code, with our own scripts for the modes and their slopes", "known_error": "In our tests on 14 insulators without moments, half of 62 measured slopes, all under 10 cm⁻¹ per GPa, were met within 0.4, and nine in ten within 1.1."}, "notes": ["A Grüneisen parameter is −d ln ν/d ln V, and a slope is that times the frequency over the bulk modulus, both at zero pressure and 0 K.", "In our tests, two codes' Grüneisen parameters differed by up to 0.15 for lines above 170 cm⁻¹, and mostly by up to 0.4 for those from 90 to 150, and none under 90 was compared. For a line near 90 cm⁻¹ that pressure softens fast, they were −5.9 and −4.4.", "Polar modes are taken at their transverse frequencies.", "The cell's angles change too, so the axes' changes needn't add up to the volume's.", "The values leave out spin–orbit coupling.", "The remaining notes are on the crystal's structure and ground state.", "The gap in r²SCAN is typically 20 to 30% too narrow, by our tests."], "structure": {"cell": {"a": 16.746, "b": 5.24, "c": 8.133, "beta": 115.98}, "sites": [["Sr", "4e", 0, 0.6796, 0.25], ["Sn", "4c", 0.25, 0.25, 0], ["P", "8f", 0.1416, 0.2383, 0.258], ["O", "8f", 0.0513, 0.2801, 0.1012], ["O", "8f", 0.1416, 0.0197, 0.8544], ["O", "8f", 0.1584, 0.459, 0.3983], ["O", "8f", 0.2209, 0.2297, 0.2127]], "relaxed_in": "r²SCAN", "starting_structure": "a measured one from the Crystallography Open Database"}, "values": {"highest_mode_slope_cm-1_per_GPa": 4.6, "highest_mode_gruneisen_parameter": 0.26, "least_gruneisen_parameter_of_modes_from_50_cm-1": -0.2, "modes": [{"frequency_cm-1": 73, "symmetry": "Ag", "allowed_in": "Raman", "gruneisen_parameter": 0.1, "slope_cm-1_per_GPa": 0.1, "kinetic_energy_and_motion": "Sr 76%, O 22%"}, {"frequency_cm-1": 82, "symmetry": "Bu", "allowed_in": "infrared", "gruneisen_parameter": -0.2, "slope_cm-1_per_GPa": -0.2, "kinetic_energy_and_motion": "Sn 58%, O 28%"}, {"frequency_cm-1": 94, "symmetry": "Bu", "allowed_in": "infrared", "gruneisen_parameter": 1.2, "slope_cm-1_per_GPa": 1.7, "kinetic_energy_and_motion": "Sr 69%, Sn 18%"}, {"frequency_cm-1": 101, "symmetry": "Au", "allowed_in": "infrared", "gruneisen_parameter": 0.7, "slope_cm-1_per_GPa": 1.0, "kinetic_energy_and_motion": "Sr 63%, O 23%"}, {"frequency_cm-1": 112, "symmetry": "Au", "allowed_in": "infrared", "gruneisen_parameter": -0.1, "slope_cm-1_per_GPa": -0.2, "kinetic_energy_and_motion": "O 60%, Sn 30%; turns PO₄ groups"}, {"frequency_cm-1": 112, "symmetry": "Bg", "allowed_in": "Raman", "gruneisen_parameter": 1.5, "slope_cm-1_per_GPa": 2.5, "kinetic_energy_and_motion": "O 62%, Sr 22%, P 16%"}, {"frequency_cm-1": 125, "symmetry": "Bg", "allowed_in": "Raman", "gruneisen_parameter": 0.9, "slope_cm-1_per_GPa": 1.7, "kinetic_energy_and_motion": "Sr 80%, O 16%"}, {"frequency_cm-1": 129, "symmetry": "Au", "allowed_in": "infrared", "gruneisen_parameter": 1.5, "slope_cm-1_per_GPa": 2.9, "kinetic_energy_and_motion": "O 49%, Sn 38%"}, {"frequency_cm-1": 145, "symmetry": "Bg", "allowed_in": "Raman", "gruneisen_parameter": 1.9, "slope_cm-1_per_GPa": 4.1, "kinetic_energy_and_motion": "O 79%, Sr 17%; turns PO₄ groups"}, {"frequency_cm-1": 149, "symmetry": "Bg", "allowed_in": "Raman", "gruneisen_parameter": 2.7, "slope_cm-1_per_GPa": 6.0, "kinetic_energy_and_motion": "Sr 77%, O 22%"}, {"frequency_cm-1": 152, "symmetry": "Ag", "allowed_in": "Raman", "gruneisen_parameter": 2.6, "slope_cm-1_per_GPa": 5.9, "kinetic_energy_and_motion": "O 77%, Sr 16%"}, {"frequency_cm-1": 159, "symmetry": "Bu", "allowed_in": "infrared", "gruneisen_parameter": 1.6, "slope_cm-1_per_GPa": 3.7, "kinetic_energy_and_motion": "O 54%, Sr 35%"}, {"frequency_cm-1": 165, "symmetry": "Ag", "allowed_in": "Raman", "gruneisen_parameter": 1.5, "slope_cm-1_per_GPa": 3.8, "kinetic_energy_and_motion": "O 74%, P 18%"}, {"frequency_cm-1": 169, "symmetry": "Bu", "allowed_in": "infrared", "gruneisen_parameter": 1.1, "slope_cm-1_per_GPa": 2.8, "kinetic_energy_and_motion": "O 84%; turns PO₄ groups"}, {"frequency_cm-1": 174, "symmetry": "Au", "allowed_in": "infrared", "gruneisen_parameter": -0.18, "slope_cm-1_per_GPa": -0.5, "kinetic_energy_and_motion": "Sn 73%"}, {"frequency_cm-1": 181, "symmetry": "Au", "allowed_in": "infrared", "gruneisen_parameter": 1.12, "slope_cm-1_per_GPa": 3.0, "kinetic_energy_and_motion": "O 79%, P 16%"}, {"frequency_cm-1": 189, "symmetry": "Ag", "allowed_in": "Raman", "gruneisen_parameter": 0.83, "slope_cm-1_per_GPa": 2.3, "kinetic_energy_and_motion": "O 80%, P 19%; shifts PO₄ groups"}, {"frequency_cm-1": 199, "symmetry": "Bu", "allowed_in": "infrared", "gruneisen_parameter": 2.45, "slope_cm-1_per_GPa": 7.3, "kinetic_energy_and_motion": "O 42%, Sr 35%, Sn 20%"}, {"frequency_cm-1": 203, "symmetry": "Au", "allowed_in": "infrared", "gruneisen_parameter": 1.16, "slope_cm-1_per_GPa": 3.5, "kinetic_energy_and_motion": "O 88%; turns PO₄ groups"}, {"frequency_cm-1": 213, "symmetry": "Ag", "allowed_in": "Raman", "gruneisen_parameter": 0.32, "slope_cm-1_per_GPa": 1.0, "kinetic_energy_and_motion": "O 83%, P 17%; shifts PO₄ groups"}, {"frequency_cm-1": 215, "symmetry": "Bg", "allowed_in": "Raman", "gruneisen_parameter": 1.39, "slope_cm-1_per_GPa": 4.5, "kinetic_energy_and_motion": "O 73%, P 26%; shifts PO₄ groups"}, {"frequency_cm-1": 249, "symmetry": "Ag", "allowed_in": "Raman", "gruneisen_parameter": 0.63, "slope_cm-1_per_GPa": 2.4, "kinetic_energy_and_motion": "O 87%"}, {"frequency_cm-1": 251, "symmetry": "Bg", "allowed_in": "Raman", "gruneisen_parameter": 0.9, "slope_cm-1_per_GPa": 3.4, "kinetic_energy_and_motion": "O 78%, P 21%; shifts PO₄ groups"}, {"frequency_cm-1": 254, "symmetry": "Bu", "allowed_in": "infrared", "gruneisen_parameter": 1.14, "slope_cm-1_per_GPa": 4.3, "kinetic_energy_and_motion": "O 63%, Sn 24%; shifts PO₄ groups"}, {"frequency_cm-1": 267, "symmetry": "Bu", "allowed_in": "infrared", "gruneisen_parameter": 0.12, "slope_cm-1_per_GPa": 0.5, "kinetic_energy_and_motion": "Sn 48%, O 42%"}, {"frequency_cm-1": 269, "symmetry": "Au", "allowed_in": "infrared", "gruneisen_parameter": 0.49, "slope_cm-1_per_GPa": 2.0, "kinetic_energy_and_motion": "O 61%, Sn 32%"}, {"frequency_cm-1": 281, "symmetry": "Au", "allowed_in": "infrared", "gruneisen_parameter": 0.55, "slope_cm-1_per_GPa": 2.3, "kinetic_energy_and_motion": "O 55%, Sn 32%"}, {"frequency_cm-1": 283, "symmetry": "Bg", "allowed_in": "Raman", "gruneisen_parameter": 1.15, "slope_cm-1_per_GPa": 4.9, "kinetic_energy_and_motion": "O 88%; turns PO₄ groups"}, {"frequency_cm-1": 287, "symmetry": "Bu", "allowed_in": "infrared", "gruneisen_parameter": 1.02, "slope_cm-1_per_GPa": 4.4, "kinetic_energy_and_motion": "O 82%, Sn 15%; turns PO₄ groups"}, {"frequency_cm-1": 315, "symmetry": "Bg", "allowed_in": "Raman", "gruneisen_parameter": 0.75, "slope_cm-1_per_GPa": 3.5, "kinetic_energy_and_motion": "O 87%"}, {"frequency_cm-1": 358, "symmetry": "Au", "allowed_in": "infrared", "gruneisen_parameter": 0.63, "slope_cm-1_per_GPa": 3.4, "kinetic_energy_and_motion": "O 71%, Sn 18%"}, {"frequency_cm-1": 365, "symmetry": "Ag", "allowed_in": "Raman", "gruneisen_parameter": 1.08, "slope_cm-1_per_GPa": 5.9, "kinetic_energy_and_motion": "O 83%, P 17%"}, {"frequency_cm-1": 381, "symmetry": "Bu", "allowed_in": "infrared", "gruneisen_parameter": 0.69, "slope_cm-1_per_GPa": 3.9, "kinetic_energy_and_motion": "O 55%, Sn 36%"}, {"frequency_cm-1": 413, "symmetry": "Bg", "allowed_in": "Raman", "gruneisen_parameter": 0.5, "slope_cm-1_per_GPa": 3.1, "kinetic_energy_and_motion": "O 96%; bends PO₄ groups"}, {"frequency_cm-1": 417, "symmetry": "Ag", "allowed_in": "Raman", "gruneisen_parameter": 0.45, "slope_cm-1_per_GPa": 2.8, "kinetic_energy_and_motion": "O 99%; bends PO₄ groups"}, {"frequency_cm-1": 424, "symmetry": "Bu", "allowed_in": "infrared", "gruneisen_parameter": 0.74, "slope_cm-1_per_GPa": 4.7, "kinetic_energy_and_motion": "O 94%; bends PO₄ groups"}, {"frequency_cm-1": 445, "symmetry": "Au", "allowed_in": "infrared", "gruneisen_parameter": 0.75, "slope_cm-1_per_GPa": 5.0, "kinetic_energy_and_motion": "O 90%; bends PO₄ groups"}, {"frequency_cm-1": 451, "symmetry": "Ag", "allowed_in": "Raman", "gruneisen_parameter": 0.72, "slope_cm-1_per_GPa": 4.8, "kinetic_energy_and_motion": "O 95%; bends PO₄ groups"}, {"frequency_cm-1": 477, "symmetry": "Bg", "allowed_in": "Raman", "gruneisen_parameter": 0.74, "slope_cm-1_per_GPa": 5.3, "kinetic_energy_and_motion": "O 99%; bends PO₄ groups"}, {"frequency_cm-1": 478, "symmetry": "Au", "allowed_in": "infrared", "gruneisen_parameter": 0.73, "slope_cm-1_per_GPa": 5.2, "kinetic_energy_and_motion": "O 90%; bends PO₄ groups"}, {"frequency_cm-1": 488, "symmetry": "Bu", "allowed_in": "infrared", "gruneisen_parameter": 0.83, "slope_cm-1_per_GPa": 6.1, "kinetic_energy_and_motion": "O 95%; bends PO₄ groups"}, {"frequency_cm-1": 535, "symmetry": "Bu", "allowed_in": "infrared", "gruneisen_parameter": 0.23, "slope_cm-1_per_GPa": 1.9, "kinetic_energy_and_motion": "O 72%, P 27%; bends PO₄ groups"}, {"frequency_cm-1": 536, "symmetry": "Au", "allowed_in": "infrared", "gruneisen_parameter": 0.29, "slope_cm-1_per_GPa": 2.4, "kinetic_energy_and_motion": "O 74%, P 23%; bends PO₄ groups"}, {"frequency_cm-1": 538, "symmetry": "Ag", "allowed_in": "Raman", "gruneisen_parameter": 0.2, "slope_cm-1_per_GPa": 1.6, "kinetic_energy_and_motion": "O 70%, P 30%; bends PO₄ groups"}, {"frequency_cm-1": 550, "symmetry": "Bg", "allowed_in": "Raman", "gruneisen_parameter": 0.3, "slope_cm-1_per_GPa": 2.5, "kinetic_energy_and_motion": "O 73%, P 26%; bends PO₄ groups"}, {"frequency_cm-1": 566, "symmetry": "Ag", "allowed_in": "Raman", "gruneisen_parameter": 0.15, "slope_cm-1_per_GPa": 1.3, "kinetic_energy_and_motion": "O 70%, P 30%; bends PO₄ groups"}, {"frequency_cm-1": 571, "symmetry": "Bg", "allowed_in": "Raman", "gruneisen_parameter": 0.14, "slope_cm-1_per_GPa": 1.2, "kinetic_energy_and_motion": "O 73%, P 27%; bends PO₄ groups"}, {"frequency_cm-1": 572, "symmetry": "Au", "allowed_in": "infrared", "gruneisen_parameter": 0.23, "slope_cm-1_per_GPa": 2.0, "kinetic_energy_and_motion": "O 64%, P 31%; bends PO₄ groups"}, {"frequency_cm-1": 577, "symmetry": "Bu", "allowed_in": "infrared", "gruneisen_parameter": 0.24, "slope_cm-1_per_GPa": 2.1, "kinetic_energy_and_motion": "O 65%, P 29%; bends PO₄ groups"}, {"frequency_cm-1": 635, "symmetry": "Bg", "allowed_in": "Raman", "gruneisen_parameter": 0.41, "slope_cm-1_per_GPa": 3.9, "kinetic_energy_and_motion": "O 69%, P 31%; bends PO₄ groups"}, {"frequency_cm-1": 650, "symmetry": "Bu", "allowed_in": "infrared", "gruneisen_parameter": 0.37, "slope_cm-1_per_GPa": 3.6, "kinetic_energy_and_motion": "O 66%, P 29%; bends PO₄ groups"}, {"frequency_cm-1": 660, "symmetry": "Ag", "allowed_in": "Raman", "gruneisen_parameter": 0.47, "slope_cm-1_per_GPa": 4.7, "kinetic_energy_and_motion": "O 80%, P 20%; bends PO₄ groups"}, {"frequency_cm-1": 678, "symmetry": "Au", "allowed_in": "infrared", "gruneisen_parameter": 0.4, "slope_cm-1_per_GPa": 4.0, "kinetic_energy_and_motion": "O 71%, P 22%; bends PO₄ groups"}, {"frequency_cm-1": 929, "symmetry": "Bg", "allowed_in": "Raman", "gruneisen_parameter": 0.49, "slope_cm-1_per_GPa": 6.8, "kinetic_energy_and_motion": "O 62%, P 38%; stretches P–O antisymmetrically"}, {"frequency_cm-1": 934, "symmetry": "Ag", "allowed_in": "Raman", "gruneisen_parameter": 0.5, "slope_cm-1_per_GPa": 6.9, "kinetic_energy_and_motion": "O 60%, P 40%; stretches P–O antisymmetrically"}, {"frequency_cm-1": 950, "symmetry": "Au", "allowed_in": "infrared", "gruneisen_parameter": 0.44, "slope_cm-1_per_GPa": 6.2, "kinetic_energy_and_motion": "O 62%, P 38%; stretches P–O antisymmetrically"}, {"frequency_cm-1": 954, "symmetry": "Bu", "allowed_in": "infrared", "gruneisen_parameter": 0.46, "slope_cm-1_per_GPa": 6.5, "kinetic_energy_and_motion": "O 66%, P 34%; stretches P–O antisymmetrically"}, {"frequency_cm-1": 966, "symmetry": "Ag", "allowed_in": "Raman", "gruneisen_parameter": 0.32, "slope_cm-1_per_GPa": 4.7, "kinetic_energy_and_motion": "O 77%, P 23%; stretches P–O"}, {"frequency_cm-1": 971, "symmetry": "Bu", "allowed_in": "infrared", "gruneisen_parameter": 0.34, "slope_cm-1_per_GPa": 4.9, "kinetic_energy_and_motion": "O 79%, P 20%; stretches P–O"}, {"frequency_cm-1": 985, "symmetry": "Bg", "allowed_in": "Raman", "gruneisen_parameter": 0.29, "slope_cm-1_per_GPa": 4.2, "kinetic_energy_and_motion": "O 97%; stretches P–O symmetrically"}, {"frequency_cm-1": 991, "symmetry": "Au", "allowed_in": "infrared", "gruneisen_parameter": 0.32, "slope_cm-1_per_GPa": 4.7, "kinetic_energy_and_motion": "O 91%; stretches P–O"}, {"frequency_cm-1": 1039, "symmetry": "Ag", "allowed_in": "Raman", "gruneisen_parameter": 0.1, "slope_cm-1_per_GPa": 1.6, "kinetic_energy_and_motion": "O 86%; stretches P–O"}, {"frequency_cm-1": 1061, "symmetry": "Bu", "allowed_in": "infrared", "gruneisen_parameter": 0.11, "slope_cm-1_per_GPa": 1.7, "kinetic_energy_and_motion": "O 79%, P 20%; stretches P–O"}, {"frequency_cm-1": 1068, "symmetry": "Au", "allowed_in": "infrared", "gruneisen_parameter": 0.15, "slope_cm-1_per_GPa": 2.5, "kinetic_energy_and_motion": "O 69%, P 31%; stretches P–O antisymmetrically"}, {"frequency_cm-1": 1130, "symmetry": "Bu", "allowed_in": "infrared", "gruneisen_parameter": 0.25, "slope_cm-1_per_GPa": 4.3, "kinetic_energy_and_motion": "O 59%, P 41%; stretches P–O antisymmetrically"}, {"frequency_cm-1": 1142, "symmetry": "Bg", "allowed_in": "Raman", "gruneisen_parameter": 0.1, "slope_cm-1_per_GPa": 1.7, "kinetic_energy_and_motion": "O 67%, P 33%; stretches P–O antisymmetrically"}, {"frequency_cm-1": 1146, "symmetry": "Au", "allowed_in": "infrared", "gruneisen_parameter": 0.27, "slope_cm-1_per_GPa": 4.6, "kinetic_energy_and_motion": "O 57%, P 43%; stretches P–O antisymmetrically"}, {"frequency_cm-1": 1157, "symmetry": "Bg", "allowed_in": "Raman", "gruneisen_parameter": 0.2, "slope_cm-1_per_GPa": 3.4, "kinetic_energy_and_motion": "O 59%, P 41%; stretches P–O antisymmetrically"}, {"frequency_cm-1": 1199, "symmetry": "Ag", "allowed_in": "Raman", "gruneisen_parameter": 0.26, "slope_cm-1_per_GPa": 4.6, "kinetic_energy_and_motion": "O 57%, P 43%; stretches P–O antisymmetrically"}], "bulk_modulus_GPa": 67, "percent_change_of_axes_for_1_percent_of_volume": {"a": 0.58, "b": 0.08, "c": 0.5}}, "ground_state": {"method": "r²SCAN", "program": "dft", "energy_above_hull_meV_per_atom": 0, "magnetic_order": "none"}, "notes_on_the_results": {"notes": ["A separate calculation of its harmonic spectrum, by frozen waves, found no imaginary mode at its own wavevectors."]}, "run_times": {"this_property": ["r²SCAN relaxation in a fixed cell, 7 runs (24 atoms, 135 k-points): from 14 s (2 steps) to 30 s (6 steps) on 16 vCPUs (AMD EPYC), summing to 2.5 min.", "r²SCAN DFPT Γ-point phonons with their ground state, 3 runs (24 atoms, 36 k-points): 43 to 49 s each on 16 vCPUs (AMD EPYC), summing to 2.3 min.", "Together these used 77 vCPU-minutes."]}}